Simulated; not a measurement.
{"formula": "Ba4MgPu3O12", "space_group": "C2/m", "property": "band gap", "method": {"name": "HSE06, without phonons or spin–orbit coupling", "program": "dft", "known_error": "We have no test on such magnets, and in our tests on four magnetic dioxides of actinides HSE06 missed the measured gap by 0.3 eV on average."}, "notes": ["Spin–orbit coupling, which is left out, splits a partly filled f shell, and may change this gap markedly.", "The remaining notes are on the crystal's structure and ground state.", "A partly filled 5f shell has several states in r²SCAN, and a calculation can end in one that is up to 0.1 eV per atom above the lowest, with another gap and another ranking of the magnetic orders. An order of the 5f electrons can distort a crystal far more here than it really does: in our tests it strained a cubic one by 3.5%.", "r²SCAN puts the filled 5f levels of plutonium too high and the empty ones too low, so the real gap may be much wider than r²SCAN's, as it was by 1.5 to 2 eV in our tests of three dioxides.", "r²SCAN can choose the wrong magnetic order, or give one to a crystal that really has none."], "caution": "The crystal's structure or ground state is in some doubt; see the notes after the results.", "values": {"band_gap_eV": 2.3, "gap_type": null, "least_direct_gap_eV": null, "band_gap_with_spin_orbit_eV": null}, "structure": {"cell": {"a": 8.569, "b": 12.228, "c": 7.43, "beta": 125.18}, "sites": [["Ba", "2a", 0, 0, 0], ["Ba", "2b", 0, 0.5, 0], ["Ba", "4f", 0.25, 0.25, 0.5], ["Mg", "2c", 0, 0, 0.5], ["Pu", "2d", 0, 0.5, 0.5], ["Pu", "4e", 0.25, 0.25, 0], ["O", "4g", 0, 0.2761, 0], ["O", "4i", 0.269, 0, 0.5389], ["O", "8j", 0.1076, 0.1302, 0.7575], ["O", "8j", 0.154, 0.3716, 0.7535]], "relaxed_in": "r²SCAN", "starting_structure": "a calculated one from the Alexandria database"}, "ground_state": {"method": "r²SCAN", "program": "dft", "energy_above_hull_meV_per_atom": 19, "band_gap_eV": 0.65, "band_gap_with_spin_orbit_eV": 0.48, "magnetic_order": "antiferromagnetic"}, "notes_on_the_results": {"notes": ["Whether the gap is direct is left open, since the calculated cell, of 40 atoms, is nearly 8 copies of a smaller one, whose bands it folds together.", "HSE06 with spin–orbit coupling isn't set up here for magnets. The change that the coupling makes in r²SCAN would leave a gap of 2.14 eV, but what it does to this partly filled shell there needn't hold in HSE06.", "The remaining notes are on the crystal's structure and ground state.", "The crystal's relaxation began in space group Im-3m with 20 atoms in the primitive cell, and didn't keep that symmetry.", "The ground state's moments on plutonium are the spins alone, without the orbital moments that spin–orbit coupling brings. The real moments on plutonium, and their order, may be quite different, or they may vanish.", "The ground state's band edges weren't searched for again with spin–orbit coupling, so its gap with that may be too wide."]}, "run_times": {"this_property": ["HSE06 single point with band energies, 2 runs (40 atoms, 18 k-points, bands at 5 k-points, spin-polarised): 48 to 60 min each on 32 vCPUs (Intel Xeon).", "PBEsol+U single point, 2 runs (40 atoms, 4 k-points, spin-polarised): 21 to 28 s each on 4 vCPUs (AMD EPYC).", "PBEsol+U search for the lowest filling of the orbitals (40 atoms, 4 k-points, spin-polarised, light settings): 10 min on 4 vCPUs (Intel Xeon).", "Together these used 59 vCPU-hours."]}}